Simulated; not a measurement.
{"formula": "CaCu2Zn5", "space_group": "Immm", "property": "relaxed structure and formation energy", "method": {"name": "r²SCAN", "program": "dft", "known_error": "On alloys and other crystals with few anions or none in our tests, it missed measured formation enthalpies by 0.05 eV per atom and volumes by 1.5% on average. Its competing phases and elements may have used any of our builds. Put on one zero, their energies agreed within 0.13 meV per atom in nine of ten, but about one magnetic run in fifty ended in another state."}, "notes": ["A learned potential took the relaxation's first steps, and DFT finished it. No distortion of lower symmetry was looked for, except any that an order of spins or orbitals brings, so the crystal may be unstable against one.", "The hull is built from a list of measured and predicted phases of these elements, in the same method. Most of those were relaxed by a learned potential and then loosely by DFT, which in a few left the potential's cell as it was.", "In our tests the cohesive energies of 22 transition metals missed by 0.4 eV per atom on average, and a compound carries its elements' errors in proportion.", "The states at the Fermi level are averaged over about 0.1 eV.", "A label such as Zn1 counts that element's sites, in the structure's order.", "The formation energy is relative to fcc Ca, fcc Cu and hcp Zn.", "Our list of phases has no other structure of this formula, so none was compared."], "structure": {"cell": {"a": 3.863, "b": 7.178, "c": 9.434}, "sites": [["Ca", "2a", 0, 0, 0], ["Cu", "4j", 0.5, 0, 0.247], ["Zn", "2d", 0.5, 0, 0.5], ["Zn", "8l", 0, 0.1857, 0.35]], "relaxed_in": "r²SCAN", "before_relaxation": {"source": "a calculated one from the Alexandria database", "space_group": "Immm", "cell": {"a": 3.959, "b": 7.339, "c": 9.407}, "sites": [["Ca", "2a", 0, 0, 0], ["Cu", "4j", 0.5, 0, 0.243], ["Zn", "2d", 0.5, 0, 0.5], ["Zn", "8l", 0, 0.1845, 0.3483]]}}, "values": {"formation_energy_eV_per_atom": -0.147, "energy_above_hull_meV_per_atom": 81, "cohesive_energy_eV_per_atom": 2.3, "band_gap_eV": 0.0, "states_at_fermi_level_per_eV_per_atom": 0.38, "unenhanced_sommerfeld_coefficient_mJ_per_K2_per_mol_of_atoms": 0.9, "density_g_per_cm3": 6.27, "volume_Å3_per_atom": 16.35, "magnetic_order": "none", "dimensions_of_bonding": 3, "is_polar": false, "nearest_neighbours_Å": {"Cu–Zn": 2.39, "Ca–Cu": 3.03}, "neighbours": {"Ca": "4 Cu at 3.03 Å and 14 Zn (8 at 3.29, 4 at 3.56 and 2 at 3.59 Å)", "Cu": "7 Zn (1 at 2.39, 2 at 2.43 and 4 at 2.54 Å) and 2 Ca at 3.03 Å", "Zn1": "2 Cu at 2.39 Å (180° apart), 8 Zn at 2.74 Å and 2 Ca at 3.59 Å", "Zn2": "3 Cu (1 at 2.43 and 2 at 2.54 Å), 6 Zn at 2.67 to 2.85 Å and 2 Ca at 3.29 Å"}, "shortest_distances_of_other_pairs_Å": {"Ca–Ca": 3.86, "Cu–Cu": 3.86}, "lowest_mixture_of_other_formulas": [{"formula": "CaCu2Zn3", "space_group": "P6/mmm", "share_of_atoms": 0.5, "formation_energy_eV_per_atom": -0.239, "structure_is_from": "Alexandria"}, {"formula": "CaCu2Zn9", "space_group": "I4_1/amd", "share_of_atoms": 0.5, "formation_energy_eV_per_atom": -0.216, "structure_is_from": "Alexandria"}], "energy_above_that_mixture_meV_per_atom": 81}, "notes_on_the_results": {"notes": ["No lower state came from starting with parallel spins."]}, "run_times": {"relaxation_and_ground_state": ["The learned potential PET-MAD, first guess at the structure, which DFT may not use (8 atoms): 13 s on 4 vCPUs (Intel Xeon).", "r²SCAN single point, 5 runs (8 atoms): from 7 s (72 k-points, spin-polarised) to 21 s (288 k-points, spin-polarised, light settings) on 4 vCPUs (AMD EPYC), summing to 73 s.", "r²SCAN relaxation, 2 runs (8 atoms): 10 s (288 k-points, 7 steps) and 17 s (864 k-points, 5 steps) on 16 vCPUs (AMD EPYC).", "r²SCAN single point with band energies (8 atoms, 360 k-points, bands at 286 k-points): 11 s on 16 vCPUs (AMD EPYC).", "Together these used 16 vCPU-minutes."]}}